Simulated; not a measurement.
{"formula": "Ag2W2O7", "space_group": "P-1", "property": "vacancy", "of": {"defect": "Ag vacancy", "site": ["Ag", "2i", 0.2237, 0.835, 0.539], "charge": 0}, "method": {"name": "r²SCAN supercell, relaxed in a fixed cell", "program": "dft", "known_error": "In 25 pure metals the vacancy's energy was 0.3 eV from the measured one on average and up to 1.1 eV off, and five vacancies other than O's in compounds with a gap were 0.2 to 1.1 eV too low; no alloy or metallic compound was checked, and of magnetic compounds only two oxides, whose O vacancies were 0.3 and 0.9 eV too high."}, "notes": ["It is in a supercell of 88 atoms that repeats every 10.1 Å.", "In the compound the chemical potential of Ag is at most its element's, and wherever it is lower, the vacancy costs less by as much.", "Only the neutral defect was calculated, though in a crystal with a gap a charged one may cost less.", "An element's sites are numbered in the order in which the structure lists them.", "The values leave out spin–orbit coupling.", "The remaining notes are on the crystal's structure and ground state.", "r²SCAN puts Cu's and Ag's filled d levels too high, so such a compound's gap is typically 0.8 to 1.5 eV too narrow, and can close."], "caution": "Some of these results are doubtful; see the notes after them.", "structure": {"cell": {"a": 6.014, "b": 7.084, "c": 7.605, "alpha": 72.55, "beta": 85.53, "gamma": 76.52}, "sites": [["Ag", "2i", 0.2212, 0.2132, 0.2452], ["Ag", "2i", 0.2237, 0.835, 0.539], ["W", "2i", 0.2321, 0.2465, 0.7239], ["W", "2i", 0.2254, 0.7906, 0.046], ["O", "2i", 0.0733, 0.7865, 0.2954], ["O", "2i", 0.1075, 0.1426, 1.0018], ["O", "2i", 0.1654, 0.5052, 0.6983], ["O", "2i", 0.2771, 0.5361, 0.0686], ["O", "2i", 0.2987, 0.9016, 0.8046], ["O", "2i", 0.3424, 0.2271, 0.5051], ["O", "2i", 0.482, 0.816, 0.1536]], "relaxed_in": "r²SCAN", "starting_structure": "a measured one from the Crystallography Open Database"}, "values": {"formation_energy_with_its_atom_put_in_its_element_eV": 1.23, "the_same_with_no_atom_moved_eV": 1.53, "element_as": "fcc Ag (space group Fm-3m)", "change_of_net_moment_muB": null}, "ground_state": {"method": "r²SCAN", "program": "dft", "energy_above_hull_meV_per_atom": 0, "magnetic_order": "none"}, "notes_on_the_results": {"notes": ["Of the sites that DFT relaxed, the cheapest is Ag2.", "Relaxing moves the nearest atoms: 4 O by 0.01 to 0.15 Å outwards.", "It has no moment in this cell, where both spins share an odd number of electrons equally, though a lone vacancy would have at least one unpaired. The crystal's gap in r²SCAN is 1.81 eV, and the vacancy leaves 1.0 holes in the valence band or near it. Electrons or holes crowd the band of so small a cell, and an estimate of that, 0.05 eV, has been taken off the energy.", "Many real oxides, nitrides and halides trap a hole on one or two anions beside a cation's vacancy, and a functional without exact exchange tends to spread it. So such a vacancy's empty levels may lie much deeper in the gap, and nothing here shows that it is a shallow acceptor.", "A learned potential (PET-OMat) gave DFT its first guesses, and looked for other minima only at other sites. Also relaxed: Ag1, 0.08 eV higher (its largest move is O's 0.12 Å).", "The remaining notes are on the crystal's structure and ground state.", "The crystal's relaxation moved far from the starting structure."]}, "run_times": {"this_property": ["The learned potential PET-OMat, relaxations of a supercell with a vacancy (87 atoms, 2 defect positions): 6.8 min on 16 vCPUs (AMD EPYC).", "r²SCAN relaxation in a fixed cell, 3 runs (8 k-points): from 53 s (87 atoms, 7 steps) to 2.0 min (87 atoms, 15 steps) on 16 vCPUs (AMD EPYC), summing to 4.1 min.", "r²SCAN single point, 8 runs (87 atoms): from 31 s (8 k-points) to 83 s (8 k-points, spin-polarised) on 16 vCPUs (AMD EPYC), summing to 8.5 min.", "r²SCAN single point, 2 runs (22 atoms): 10 s (32 k-points) and 55 s (72 k-points) on 4 vCPUs.", "Together these used 5.2 vCPU-hours.", "Its runs, timed or not, include those on the perfect crystal, but not any shared ones behind its element's energy."]}}